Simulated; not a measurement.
{"formula": "LaMnN2", "space_group": "P1", "property": "orbital make-up of the electronic states", "method": {"name": "r²SCAN, with Löwdin's projections of the states", "program": "our DFT code", "known_error": "In our tests on 61 crystals, our DFT code and VASP agreed within 0.05 eV on a centre and 1 point on a share nine times in ten, but another choice of orbitals often changes a share by 10 to 60% of itself, and typically moves a centre by 0.1 eV, or by 0.3 for an early metal's d and 0.7 for a metal's p."}, "notes": ["Our DFT code projects the states on free atoms' orbitals, made orthogonal by Löwdin's method, and our own script averages over energy, so counts and shares are approximate.", "A shell's centre is the mean energy of the middle 80% of its filled states, over all its element's atoms, and its marks are the means around their 10% and 90% points. Its count includes its share of the bonds, so a formally empty shell has one too.", "What a shell has below the lowest energy that is counted, as in the 2s bands of N, O and F, is left out, so its count can be short.", "Energies are from the valence-band top, and states are counted down to −12 eV. A shell may have gaps between its marks, so its centre is a mean and needn't be a level. Weight in a distant band can pull a mark far out, and the centre too.", "The shares of the highest filled and the lowest empty state are means over any states that are degenerate with them. Those within 0.3 eV can differ, since a flatter band nearby can outweigh that state.", "The rest of the states lies in shells that aren't named, such as most elements' outer s, or in no orbital, as between the atoms. Most metals' empty p shells aren't projected on, so their neighbours' counts and shares take in part of that weight.", "The d shell of La is wide enough to take in part of the neighbours' states, so its weight in the filled states can be too high.", "The f shell of La is empty in the free atom, so its count is mixed in from other states, and its weight in the filled states depends much on the projection.", "r²SCAN puts the empty f levels of La too low, so their share of the lowest empty states can be too high.", "The remaining notes are on the crystal's structure and ground state.", "r²SCAN can choose the wrong magnetic order, or give one to a crystal that really has none."], "caution": "The crystal's structure or ground state is in some doubt; see the notes after the results.", "structure": {"cell": {"a": 5.552, "b": 5.556, "c": 6.54, "alpha": 89.52, "beta": 89.47, "gamma": 62.27}, "sites": [["La", "1a", 0, 0, 0], ["La", "1a", 0.3133, 0.334, 0.6733], ["La", "1a", 0.6661, 0.6887, 0.3305], ["Mn", "1a", 0.0703, 0.929, 0.4997], ["Mn", "1a", 0.2615, 0.3426, 0.1702], ["Mn", "1a", 0.6614, 0.7386, 0.8319], ["N", "1a", 0.0717, 0.2194, 0.3844], ["N", "1a", 0.1887, 0.6722, 0.31], ["N", "1a", 0.3228, 0.7999, 0.6989], ["N", "1a", 0.5382, 0.0186, 0.0497], ["N", "1a", 0.7775, 0.9306, 0.6174], ["N", "1a", 0.9824, 0.4577, 0.954]], "relaxed_in": "r²SCAN", "starting_structure": "a calculated one from the Alexandria database"}, "values": {"filled_shells": {"La 5d": {"electrons_per_atom": 1.5, "centre_eV": -3.31, "lower_mark_eV": -5.3, "upper_mark_eV": -0.9}, "La 4f": {"electrons_per_atom": 0.2, "centre_eV": -2.33, "lower_mark_eV": -4.8, "upper_mark_eV": -0.3}, "Mn 3d": {"electrons_per_atom": 5.2, "centre_eV": -3.21, "lower_mark_eV": -5.4, "upper_mark_eV": -0.7}, "N 2p": {"electrons_per_atom": 4.1, "centre_eV": -3.79, "lower_mark_eV": -5.5, "upper_mark_eV": -1.4}}, "shares_within_0.3_eV_of_the_valence_band_top_percent": {"Mn 3d": 46, "N 2p": 30, "La 5d": 11, "La 4f": 5, "the rest": 8}, "shares_within_0.3_eV_of_the_conduction_band_bottom_percent": {"Mn 3d": 47, "N 2p": 22, "La 5d": 15, "La 4f": 7, "the rest": 9}, "shares_of_the_highest_filled_state_percent": {"Mn 3d": 45, "N 2p": 33, "La 5d": 9, "La 4f": 5, "the rest": 8}, "shares_of_the_lowest_empty_state_percent": {"Mn 3d": 52, "N 2p": 20, "La 5d": 12, "La 4f": 6, "the rest": 10}}, "ground_state": {"method": "r²SCAN", "program": "our DFT code", "energy_above_hull_meV_per_atom": 29, "magnetic_order": "antiferromagnetic"}, "notes_on_the_results": {"notes": ["The remaining notes are on the crystal's structure and ground state.", "The crystal's structure is within 0.1 Å of space group C2.", "The crystal's relaxation began in space group P3_121 with 12 atoms in the primitive cell, and didn't keep that symmetry.", "The crystal lies 29 meV per atom above another structure of this formula, one from our own calculations in space group Pmmn.", "Against the structure on which the magnetic orders were first compared, the lowest one's relaxation strains the crystal by up to 2.7% and shifts atoms by up to 0.18 Å.", "Without a U, the gap in r²SCAN of a compound with moments on an open d shell can be several times too narrow."]}, "run_times": {"this_property": ["Our DFT code, r²SCAN single point with density of states (24 atoms, 96 k-points, 616-point k-mesh for the density of states, spin-polarised): 29 min on 16 vCPUs (Intel Xeon)."]}}